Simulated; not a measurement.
{"formula": "NH4CsF2", "space_group": "Pnma", "property": "point defect", "of": {"defect": "Ba on Cs's site"}, "method": {"name": "HSE06 supercell at one k-point, with the atoms held where r²SCAN left them after a search in PBEsol, and corrected for its size", "program": "VASP 6.6.1, with our DFT code for the band gap and the permittivities, and pydefect 0.10.1 for the correction"}, "notes": ["Charges from +1 to −1 were calculated, in a supercell of 128 atoms whose images lie 11.0 Å apart. There, at one mean-value k-point, away from Γ, VASP relaxed eleven defect structures with PBEsol, and then, with r²SCAN, the best at each charge that the defect held. A relaxation stops, often at its first step in the second functional, once it is predicted to gain under 4 meV more in the first or 8 meV in the second, and that gain is counted. One that runs out of steps may have up to 50 meV left. The size correction (after Kumagai and Oba) uses a static permittivity of 6.5 to 9.2 by axis.", "Only the nearest neighbours are listed, so longer bonds may be left out.", "The remaining notes are on the crystal's structure and ground state.", "The gap in r²SCAN is typically 20 to 30% too narrow, by our tests."], "caution": "Some of these results are doubtful; see the notes after them.", "structure": {"cell": {"a": 7.189, "b": 4.139, "c": 13.622}, "sites": [["Cs", "4c", 0.1084, 0.25, 0.1444], ["N", "4c", 0.3574, 0.25, 0.8934], ["H", "4c", 0.2658, 0.25, 0.8331], ["H", "4c", 0.4895, 0.25, 0.8639], ["H", "8d", 0.1698, 0.545, 0.4361], ["F", "4c", 0.1365, 0.25, 0.7398], ["F", "4c", 0.2593, 0.25, 0.4984]], "relaxed_in": "r²SCAN", "starting_structure": "a calculated one from the Materials Project"}, "values": {"host_band_gap_eV": 7.72, "stable_charges": [1, 0], "transition_levels": [{"charges": "+1/0", "above_valence_band_eV": 7.6, "below_conduction_band_eV": 0.12, "kind": "shallow donor"}]}, "ground_state": {"method": "r²SCAN", "program": "our DFT code", "energy_above_hull_meV_per_atom": 0, "magnetic_order": "none"}, "notes_on_the_results": {"notes": ["VASP then ran HSE06 on three of the defect's structures and on the perfect cell, with the atoms held. Those are the states that were stable in r²SCAN or might become so, and the hybrid hasn't tested any other charge. The valence-band top is the perfect cell's highest level, moved by r²SCAN's step from its k-point to the true top, and the gap of 7.7 eV is HSE06's by our DFT code.", "As the Fermi level rises through the gap, the defect's charge goes from +1 to 0. (+1/0) is shallow: no deeper state of its electron was found, and a hydrogen-like model with a calculated band mass of 0.51 free-electron masses binds it by roughly 0.12 eV. No negative state was found to be stable in the gap (though the crossing (+1/−1) lies only 0.20 eV inside the conduction band).", "Counting from the valence-band top, the study from r²SCAN's energies, in the same gap, has (+1/0) shallow, about 0.12 eV from the conduction-band bottom by a hydrogen-like model.", "At a charge of +1, it has 7 F at 2.69 to 2.75 Å and 10 H at 3.35 to 3.56 Å, where Cs had 7 F at 3.02 to 3.18 Å and 10 H at 3.36 to 3.56 Å.", "In HSE06 some of the charge is in a band at a charge of 0, so that state is left out.", "At a charge of −1 the extra electrons spread widely from each of the search's usual starting structures that settled in PBEsol, whose conduction band lies too low. So four distorted starting structures were relaxed again at a k-point where that band lies 0.71 eV higher. The lowest structure that kept those electrons localised was relaxed in r²SCAN at the usual k-point, and kept them there too.", "These further numbers aren't settled. A state at a charge of 0 isn't counted, since some of the charge is in a band. If it is counted, then by HSE06's own states, at +1, 0 and −1, (+1/0) lies 0.01 eV below the conduction-band bottom. The energy of so spread an electron depends on the cell. At its one k-point, the perfect crystal's lowest empty level lies 0.32 eV above the conduction-band bottom, and the electron gains up to 0.08 eV by exchange with itself.", "A shallow level's depth isn't the hybrid's own, since the model takes its mass and permittivity from the study in r²SCAN. In the study in r²SCAN, one electron traps itself in the perfect crystal by 0.50 eV, which is more than a shallow level here binds it. So it may trap itself beside the defect too, and that level be deeper. HSE06 often makes so wide a gap too narrow, by a few tenths of an eV or, in the widest, by over 2 eV, so levels may lie further from one edge or both than is given, and one just inside the true gap may be missed."], "on_the_method": {"known_error": "Twenty donors' levels were 0.13 eV from measured ones on average, but the eight deeper than 0.1 eV were 0.3 off and the worst 1.2."}}, "run_times": {"this_property": ["Our DFT code, r²SCAN single point (32 atoms, 24 k-points): 13 s on 4 vCPUs (AMD EPYC).", "Our DFT code, r²SCAN single point (32 atoms, 96 k-points): 8 s on 16 vCPUs (AMD EPYC).", "Our DFT code, HSE06 single point with band energies (32 atoms, 18 k-points, bands at 1 k-point): 39 s on 16 vCPUs (AMD EPYC).", "Our DFT code, r²SCAN single point with band energies (32 atoms, 48 k-points, bands at 4 k-points): 22 s on 4 vCPUs (AMD EPYC).", "Our DFT code, r²SCAN DFPT Γ-point phonons, permittivity and Born charges with their ground state (32 atoms, 24 k-points, further k-points of its own for the field's response): 57 s on 16 vCPUs (AMD EPYC).", "pydefect, finite-size charge corrections, 16 runs: 2 to 4 s each on 4 vCPUs (AMD EPYC), summing to 44 s.", "Its runs, timed or not, include those on the perfect crystal, and the semilocal search for the defect's structures."]}}